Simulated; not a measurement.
{"formula": "AlB2", "space_group": "P6/mmm", "property": "core-level shift in X-ray photoemission", "of": {"line": "Al 2p", "reference": "aluminium, in space group 225"}, "method": {"name": "r²SCAN without spin–orbit coupling, with a core electron lifted to the Fermi level on one atom in a supercell of 81 atoms, and the valence electrons relaxed (ΔSCF). Our own script subtracts the reference crystal's result", "program": "VASP 6.6.1", "known_error": "In our tests on 43 lines of metals it missed the measured shifts by 0.3 eV on average, and Pd's and Pt's in intermetallics were about 0.6 too high."}, "notes": ["A positive shift is a higher binding energy than the reference's. The initial-state part is from the level's depth in the ground state, and the screening part is positive where the hole is screened less well than in the reference. Satellites, vibrations and surfaces are left out.", "The level's depth is from the crystal's own cell, and the screening part from two runs of the supercell with the same settings, with the hole and without. There the hole's atom is a species of its own, and the others may have softer PAW files.", "The reference was calculated at its measured structure."], "structure": {"cell": {"a": 2.993, "c": 3.269}, "sites": [["Al", "1a", 0, 0, 0], ["B", "2d", "1/3", "2/3", 0.5]], "relaxed_in": "r²SCAN", "starting_structure": "a calculated one from the Materials Project"}, "values": {"binding_energy_from_the_fermi_level_eV": 74.14, "binding_energy_shift_eV": 1.44, "initial_state_part_eV": 1.33, "screening_part_eV": 0.11, "counted_from": "the Fermi level", "reference_counted_from": "the Fermi level"}, "ground_state": {"method": "r²SCAN", "program": "our DFT code", "energy_above_hull_meV_per_atom": 18, "magnetic_order": "none"}, "run_times": {"this_property": ["VASP, r²SCAN ground state with its core levels, 2 runs: 12 s (1 atom, 23×23×23 k-mesh) and 21 s (3 atoms, 9,680 k-points) on 16 vCPUs.", "VASP, r²SCAN ΔSCF core-level binding energy from a ground state and a core-hole run, 2 runs (4×4×4 k-mesh): 77 s (27 atoms) and 4.0 min (81 atoms) on 16 vCPUs.", "Together these used 93 vCPU-minutes.", "Its runs, timed or not, include those on its reference."]}}